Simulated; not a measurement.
{"formula": "Y6GaSb2", "space_group": "P-62m", "property": "electric field gradients and quadrupole couplings", "method": {"name": "r²SCAN+rVV10", "program": "dft", "known_error": "In our tests on 74 crystals, none a known magnet or with a U, 83 quadrupole couplings lay typically 10% from the measured ones, but small ones can be far off, and in four salts with nearly degenerate d orbitals Fe's Mössbauer splittings were mostly 1.6 to 3 times too large."}, "notes": ["The gradients are for atoms at rest. Vzz is the tensor's principal value of largest size. A coupling is the size of eQVzz/h, for the isotope's tabulated quadrupole moment Q (Stone, IAEA, INDC(NDS)-0833, 2021). A site's number counts its element's sites in the structure's order.", "Spin–orbit coupling is left out, which can move the gradients at and beside Sb. In our tests it moved some heavy elements' by next to nothing, and Bi's in Bi₂Se₃ by over half.", "The gradients are those of the magnetic state, whose order, uneven filling of the orbitals or slight distortion can give a site a gradient or an asymmetry that the structure's symmetry forbids. Where it makes a site's atoms differ, the largest is given. An NQR line leaves out the hyperfine field of that order, which would split it.", "The remaining notes are on the crystal's structure and ground state.", "r²SCAN+rVV10 can give a metal moments that are too large, or that the real one lacks, and can choose the wrong order."], "caution": "Some of these results are doubtful; see the notes after them.", "structure": {"cell": {"a": 8.138, "c": 4.34}, "sites": [["Y", "3f", 0.408, 0, 0], ["Y", "3g", 0.7565, 0, 0.5], ["Ga", "1a", 0, 0, 0], ["Sb", "2d", "1/3", "2/3", 0.5]], "relaxed_in": "r²SCAN+rVV10", "starting_structure": "a calculated one from the Alexandria database"}, "values": {"sites": {"Y1": {"Vzz_1e21_V_per_m2": -2.7, "asymmetry": 0.4}, "Y2": {"Vzz_1e21_V_per_m2": 2.64, "asymmetry": 0.92}, "Ga": {"Vzz_1e21_V_per_m2": -7.72, "asymmetry": 0.0, "isotope": "69Ga", "quadrupole_coupling_size_MHz": 31.9, "highest_NQR_line_MHz": 16.0}, "Sb": {"Vzz_1e21_V_per_m2": 0.41, "asymmetry": 0.0, "Vzz_axis": "along c", "isotope": "121Sb", "quadrupole_coupling_size_MHz": 5.4, "highest_NQR_line_MHz": 1.62}}}, "ground_state": {"method": "r²SCAN+rVV10", "program": "dft", "energy_above_hull_meV_per_atom": 0, "magnetic_order": "ferromagnetic"}, "notes_on_the_results": {"notes": ["At Sb, a coarser mesh of k-points changes the gradient by 10%.", "By Löwdin's projections, Sb's p orbital along the axis of Vzz holds 1.32 electrons, and the two across it 1.31 each on average. These counts move charge from anions to cations, so they compare only between sites with like neighbours, and to about 0.03 electron. In our tests an imbalance of under 0.2 electron followed the gradient poorly.", "At Y1, Y2 and Ga, a coarser mesh of k-points may change the gradient by up to a quarter, or by 0.04 × 10²¹ V/m² where it is small.", "Where the asymmetry is near 1, Vzz's sign and axis say little."]}, "run_times": {"this_property": ["r²SCAN+rVV10 single point with electric field gradients, 2 runs (9 atoms, spin-polarised): 62 s (960 k-points) and 1.9 min (1,900 k-points) on 16 vCPUs (AMD EPYC).", "r²SCAN+rVV10 single point (9 atoms, 432 k-points, spin-polarised): 38 s on 16 vCPUs (AMD EPYC).", "Together these used 56 vCPU-minutes."]}}